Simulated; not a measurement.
{"formula": "KSn2I5", "space_group": "I4/mcm", "property": "effective masses", "method": {"name": "r²SCAN+rVV10 without spin–orbit coupling or phonons, as the bare bands' conductivity masses, averaged over each edge's carriers at 300 K", "program": "The DFT code and BoltzTraP2 26.3.1", "known_error": "In our tests against HSE06 with spin–orbit coupling, r²SCAN's mean masses were 8% off for the electrons of 12 semiconductors and 13% off for the holes of nine, which were mostly too light."}, "notes": ["A carrier's mass is the harmonic mean over directions.", "The distance to the next band is the least at one k-point, among the states within 0.1 eV of the edge.", "Spin–orbit coupling on its heavy atoms can change the masses markedly.", "Values are capped at 50 mₑ. A heavier mass is only rough, and the interpolation's noise can make it far too light.", "Coordinates of k are in the reciprocal axes of the conventional cell.", "The remaining notes are on the crystal's structure and ground state.", "The gap of a halide in r²SCAN+rVV10 is typically 25 to 35% too narrow, by our tests.", "With spin–orbit coupling a gap in r²SCAN+rVV10 is usually too narrow, so it needn't be nearer the real one than the gap without."], "values": {"electron_mass_mₑ": 0.31, "electron_masses_by_direction_mₑ": {"in the ab plane": 0.21, "along c": "over 50"}, "electron_density_of_states_mass_mₑ": 0.85, "effective_density_of_conduction_states_at_300_K_per_cm3": 2e+19, "conduction_bottom_at": "zone-boundary point k = (0, 0, 1)", "distance_to_the_next_conduction_band_eV": 0.62, "hole_mass_mₑ": 1.6, "hole_masses_by_direction_mₑ": {"in the ab plane": 1.4, "along c": 2.5}, "hole_density_of_states_mass_mₑ": 4.7, "effective_density_of_valence_states_at_300_K_per_cm3": 2.6e+20, "valence_top_at": "near k = (0.5, 0, 0.03)", "distance_to_the_next_valence_band_eV": 0.0}, "structure": {"cell": {"a": 8.832, "c": 15.467}, "sites": [["K", "4a", 0, 0, 0.25], ["Sn", "8h", 0.1759, 0.6759, 0], ["I", "4c", 0, 0, 0], ["I", "16l", 0.1588, 0.6588, 0.3603]], "relaxed_in": "r²SCAN+rVV10", "starting_structure": "a calculated one from the Materials Project"}, "ground_state": {"method": "r²SCAN+rVV10", "program": "dft", "energy_above_hull_meV_per_atom": 4, "magnetic_order": "none"}, "notes_on_the_results": {"notes": ["Electrons, whose edge lies at the zone-boundary point k = (0, 0, 1): 0.21 mₑ in the ab plane and 63 along c, with a harmonic mean of 0.31. Their density-of-states mass, with all bands and valleys, is 0.85 mₑ. At the edge's own wavevector, the next band lies 0.64 eV higher. Among the states within 0.1 eV of the edge, that vertical distance falls to about 0.62 eV."]}, "run_times": {"this_property": ["r²SCAN+rVV10 single point with band energies, 6 runs (16 atoms, 16 k-points): from 11 s (bands at 18 k-points) to 85 s (bands at 320 k-points) on 16 vCPUs (AMD EPYC), summing to 4.2 min.", "r²SCAN+rVV10 single point with band energies (16 atoms, 16 k-points, bands at 1 k-point): 10 s on 4 vCPUs (AMD EPYC).", "BoltzTraP2, band interpolation and Boltzmann transport (16 atoms, 7 bands, 605 irreducible k-points): 9 s on 4 vCPUs (Intel Xeon).", "Together these used 69 vCPU-minutes."]}}